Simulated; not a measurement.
{"material": "amorphous Ca₀.₆La₀.₄O₁.₂ on 4H-SiC", "family": "amorphous insulators on GaN and silicon carbide", "design": {"channel": "4H-SiC", "host": "Ca", "guest": "La", "share": 0.4, "nitrogen": 0}, "what": "one cell of amorphous Ca₀.₆La₀.₄O₁.₂", "formula": "Ca27La18O54", "method": "Quenched from the melt with the learned potential PET-MAD, which also gave the vibrations, and relaxed with its cell in r²SCAN (our DFT code). The gap with vibrations is from one snapshot, so its difference from the gap at rest is noisy. A gap is at Γ. It passes over one filled level for every 20 anions, and up to as many empty ones that are spread over fewer than ten atoms. The optical permittivity is from r²SCAN in VASP.", "check_against_measurements": {"summary": "Barriers for holes were compared with 18 photoemission values from three groups, mostly of simple oxides on GaN. A change of insulator within one group's values was 0.63 eV off, against 1.03 eV for predicting no change, but among the metal oxides alone it was hardly better than predicting no change. Barriers for electrons failed the same check (1.6 eV off, no better than no change), and oxynitrides, the interface's own dipole and the other properties are unchecked.", "properties": {"barrier for holes": {"bar": "missed, with an error in a change of 0.63 eV, where 0.5 was allowed and predicting no change gives 1.03", "least_change_taken_as_resolved": "0.65 eV"}}, "failed": {"barrier for electrons": "an error in a change of 1.63 eV, against a bar of 0.50 and 1.60 for predicting no change"}}, "known_limit": "Against 12 measured cases on GaN and SiC, ten of this method's conduction edges were within about 0.8 eV, as often high as low. MgO's was about 3 eV too low, and that of an oxide of Al and Ti 1.5 eV too high. So a change in the barrier for electrons between insulators was no better than predicting none.", "caveats": ["By our own rule, a cell is partly crystallised if its cations' strongest Bragg peak is over half a perfect crystal's. Glassy ones have 0.15 to 0.4 of it, and some lie between.", "The hybrid's gaps of these glasses can miss those of real films by about 2 eV either way. Silica's is 9.9 eV against a measured 8.9 (Afanas'ev and Stesmans, 2000), and MgO's barriers on GaN are 2.3 eV for holes and 0.1 for electrons, against a measured 1.2 and 2.8 (Supardan and colleagues, 2019)."], "quench_ps": 13.8, "partly_crystallised": false, "density_g_cm3": 4.043, "optical_permittivity_zz": 3.484, "gap_ev": {"r2scan": 2.683, "hse06": 3.6, "dielectric_dependent_pbe0": 4.624, "dielectric_dependent_pbe0_with_vibrations": 4.39}, "cations": {"Ca": {"anions_around": 4.926, "median_bond_angstrom": 2.326}, "La": {"anions_around": 5.667, "median_bond_angstrom": 2.429}}, "largest_force_left_ev_angstrom": 0.039, "structure_from_learned_potential": {"lattice_angstrom": [[12.253, 0.0, 0.0], [0.0, 12.253, 0.0], [0.0, 0.0, 12.253]], "sites_fractional": [["O", 0.5558, 0.1409, 0.5234], ["Ca", 0.7304, 0.8654, 0.1627], ["Ca", 0.4768, 0.8969, 0.2019], ["O", 0.6108, 0.3862, 0.5378], ["O", 0.3734, 0.5402, 0.027], ["La", 0.6566, 0.0636, 0.9429], ["O", 0.0005, 0.8758, 0.4654], ["Ca", 0.2385, 0.1933, 0.2782], ["La", 0.9763, 0.1279, 0.805], ["O", 0.8647, 0.133, 0.2758], ["Ca", 0.4346, 0.8226, 0.9253], ["O", 0.3291, 0.1659, 0.4277], ["La", 0.217, 0.9923, 0.0834], ["O", 0.0779, 0.5931, 0.4212], ["O", 0.5542, 0.9437, 0.8452], ["Ca", 0.3411, 0.563, 0.8401], ["O", 0.6004, 0.2166, 0.2789], ["O", 0.4855, 0.4388, 0.796], ["Ca", 0.7482, 0.2867, 0.8647], ["O", 0.0223, 0.9703, 0.712], ["La", 0.4996, 0.3991, 0.9853], ["Ca", 0.237, 0.6882, 0.0658], ["O", 0.1835, 0.7845, 0.6613], ["O", 0.5564, 0.9357, 0.3649], ["La", 0.2311, 0.2436, 0.8973], ["O", 0.9824, 0.733, 0.2623], ["O", 0.1091, 0.2456, 0.7379], ["O", 0.8367, 0.4138, 0.2531], ["Ca", 0.119, 0.6309, 0.598], ["La", 0.9948, 0.3693, 0.6264], ["Ca", 0.8156, 0.7901, 0.8807], ["La", 0.2404, 0.432, 0.1264], ["O", 0.7791, 0.0691, 0.551], ["O", 0.1183, 0.314, 0.4852], ["O", 0.3591, 0.1942, 0.7703], ["O", 0.763, 0.6236, 0.3631], ["O", 0.8674, 0.2783, 0.7327], ["Ca", 0.5893, 0.7839, 0.7038], ["O", 0.1995, 0.6701, 0.8856], ["O", 0.5432, 0.681, 0.55], ["O", 0.387, 0.7827, 0.0945], ["La", 0.0526, 0.5569, 0.8961], ["Ca", 0.1437, 0.929, 0.561], ["O", 0.1012, 0.3824, 0.2565], ["La", 0.9858, 0.5333, 0.2507], ["Ca", 0.7043, 0.3175, 0.1716], ["Ca", 0.9723, 0.7704, 0.0846], ["O", 0.9842, 0.7488, 0.8956], ["Ca", 0.4547, 0.6233, 0.1728], ["La", 0.2343, 0.4544, 0.4172], ["O", 0.4351, 0.7095, 0.7774], ["Ca", 0.6304, 0.7612, 0.3978], ["O", 0.6209, 0.2464, 0.0136], ["O", 0.3531, 0.0519, 0.1971], ["Ca", 0.4875, 0.161, 0.1413], ["La", 0.1704, 0.7455, 0.3194], ["O", 0.2702, 0.5989, 0.2462], ["O", 0.8639, 0.3415, 0.4922], ["O", 0.788, 0.8855, 0.3482], ["O", 0.8983, 0.9401, 0.1152], ["Ca", 0.9586, 0.2797, 0.3464], ["Ca", 0.949, 0.1153, 0.0894], ["O", 0.5911, 0.7368, 0.2217], ["La", 0.1338, 0.8451, 0.8259], ["O", 0.5993, 0.4749, 0.13], ["Ca", 0.8921, 0.7362, 0.4107], ["O", 0.2885, 0.9363, 0.9013], ["Ca", 0.88, 0.9304, 0.6026], ["Ca", 0.4854, 0.5107, 0.6078], ["La", 0.2483, 0.2152, 0.5988], ["Ca", 0.7436, 0.4559, 0.4218], ["Ca", 0.7172, 0.6079, 0.1783], ["Ca", 0.7395, 0.2464, 0.5944], ["O", 0.4879, 0.915, 0.6228], ["O", 0.295, 0.5791, 0.5635], ["O", 0.146, 0.833, 0.1421], ["La", 0.4827, 0.2888, 0.4154], ["Ca", 0.3886, 0.0115, 0.7611], ["O", 0.3576, 0.28, 0.0492], ["O", 0.099, 0.0871, 0.2131], ["Ca", 0.4995, 0.2815, 0.6964], ["O", 0.3388, 0.3595, 0.2886], ["O", 0.7557, 0.8607, 0.7192], ["O", 0.0199, 0.5345, 0.7101], ["O", 0.3736, 0.3579, 0.5602], ["Ca", 0.6341, 0.025, 0.6616], ["La", 0.4106, 0.0025, 0.4656], ["O", 0.2758, 0.8491, 0.4376], ["O", 0.2805, 0.0305, 0.6147], ["O", 0.6003, 0.998, 0.1058], ["La", 0.697, 0.0656, 0.3754], ["O", 0.6424, 0.182, 0.7649], ["O", 0.1872, 0.4216, 0.9275], ["La", 0.9648, 0.9646, 0.2925], ["La", 0.3652, 0.7533, 0.5919], ["O", 0.7869, 0.7267, 0.0513], ["O", 0.0937, 0.114, 0.9596], ["O", 0.0717, 0.578, 0.088], ["O", 0.8367, 0.1464, 0.9422]]}, "structure_after_r2scan": {"lattice_angstrom": [[12.302, 0.164, -0.106], [0.164, 12.267, 0.138], [-0.106, 0.138, 12.105]], "sites_fractional": [["O", 0.5548, 0.1354, 0.5201], ["Ca", 0.7315, 0.8572, 0.1653], ["Ca", 0.4796, 0.8952, 0.2047], ["O", 0.6102, 0.3845, 0.5351], ["O", 0.3752, 0.5461, 0.0303], ["La", 0.6625, 0.0609, 0.9473], ["O", 0.0093, 0.8635, 0.4612], ["Ca", 0.2362, 0.2003, 0.2717], ["La", 0.9749, 0.1319, 0.8003], ["O", 0.8594, 0.1381, 0.268], ["Ca", 0.4379, 0.8207, 0.9292], ["O", 0.3257, 0.1727, 0.4259], ["La", 0.2202, 0.9911, 0.0884], ["O", 0.0743, 0.5917, 0.423], ["O", 0.5619, 0.9382, 0.8502], ["Ca", 0.3399, 0.5634, 0.8403], ["O", 0.5992, 0.2156, 0.2795], ["O", 0.4922, 0.4361, 0.8006], ["Ca", 0.7426, 0.288, 0.8612], ["O", 0.0195, 0.9746, 0.7047], ["La", 0.4993, 0.3989, 0.9936], ["Ca", 0.237, 0.6921, 0.067], ["O", 0.1848, 0.7906, 0.6627], ["O", 0.5569, 0.9313, 0.369], ["La", 0.2303, 0.246, 0.8979], ["O", 0.9768, 0.731, 0.2587], ["O", 0.1059, 0.25, 0.7368], ["O", 0.8374, 0.4174, 0.2466], ["Ca", 0.1162, 0.641, 0.5982], ["La", 0.9893, 0.3776, 0.6243], ["Ca", 0.8126, 0.787, 0.8753], ["La", 0.2417, 0.4371, 0.1264], ["O", 0.7815, 0.067, 0.55], ["O", 0.1148, 0.3209, 0.489], ["O", 0.359, 0.1934, 0.7732], ["O", 0.765, 0.6217, 0.3669], ["O", 0.8638, 0.2853, 0.7317], ["Ca", 0.5886, 0.7789, 0.7046], ["O", 0.2001, 0.6746, 0.8842], ["O", 0.5422, 0.6773, 0.5518], ["O", 0.3834, 0.7869, 0.1002], ["La", 0.0552, 0.5649, 0.8915], ["Ca", 0.1435, 0.9342, 0.5582], ["O", 0.1034, 0.375, 0.25], ["La", 0.9881, 0.5312, 0.2489], ["Ca", 0.7131, 0.3046, 0.1738], ["Ca", 0.9712, 0.7716, 0.0814], ["O", 0.9837, 0.7557, 0.892], ["Ca", 0.4542, 0.6243, 0.1793], ["La", 0.2353, 0.4579, 0.4217], ["O", 0.4367, 0.7088, 0.7821], ["Ca", 0.6329, 0.7575, 0.4033], ["O", 0.621, 0.2428, 0.0148], ["O", 0.3558, 0.0504, 0.2028], ["Ca", 0.4882, 0.1578, 0.1424], ["La", 0.1662, 0.7476, 0.3228], ["O", 0.2673, 0.6023, 0.25], ["O", 0.8623, 0.3372, 0.4876], ["O", 0.7908, 0.8831, 0.3525], ["O", 0.8915, 0.9406, 0.1116], ["Ca", 0.9592, 0.2775, 0.343], ["Ca", 0.9501, 0.1153, 0.0866], ["O", 0.5933, 0.733, 0.2234], ["La", 0.1336, 0.8525, 0.8264], ["O", 0.6028, 0.47, 0.1346], ["Ca", 0.8967, 0.7276, 0.413], ["O", 0.2907, 0.9374, 0.9036], ["Ca", 0.8806, 0.9228, 0.5968], ["Ca", 0.4878, 0.5088, 0.6093], ["La", 0.2475, 0.2175, 0.5988], ["Ca", 0.7403, 0.4532, 0.4169], ["Ca", 0.7195, 0.6009, 0.1784], ["Ca", 0.7402, 0.2431, 0.5924], ["O", 0.4859, 0.9133, 0.6241], ["O", 0.2912, 0.5839, 0.566], ["O", 0.1408, 0.8348, 0.1409], ["La", 0.4824, 0.2892, 0.4154], ["Ca", 0.39, 0.0104, 0.7618], ["O", 0.3533, 0.2789, 0.0549], ["O", 0.0987, 0.0845, 0.2184], ["Ca", 0.4984, 0.2794, 0.7022], ["O", 0.3417, 0.3683, 0.2903], ["O", 0.7548, 0.852, 0.7079], ["O", 0.0129, 0.544, 0.7045], ["O", 0.3739, 0.3599, 0.5622], ["Ca", 0.6353, 0.0195, 0.66], ["La", 0.4071, 0.004, 0.461], ["O", 0.2751, 0.8521, 0.4364], ["O", 0.2791, 0.0322, 0.6141], ["O", 0.6023, 0.9969, 0.1127], ["La", 0.6932, 0.0617, 0.3741], ["O", 0.6457, 0.1761, 0.7635], ["O", 0.1944, 0.4287, 0.9202], ["La", 0.9606, 0.9628, 0.2904], ["La", 0.3648, 0.7544, 0.5943], ["O", 0.7876, 0.7216, 0.0487], ["O", 0.0952, 0.1156, 0.9592], ["O", 0.0742, 0.5795, 0.0865], ["O", 0.8386, 0.15, 0.9395]]}, "run_times": ["r²SCAN and HSE06 on the channel's crystal in our DFT code (8 atoms): 8 s on 16 vCPUs (Intel Xeon).", "melt, quench and vibrations of the glass with PET-MAD, 6 runs (99 atoms): 1,885 to 1,964 s each on 4 vCPUs (AMD EPYC).", "r²SCAN relaxation of the glass in our DFT code, 6 runs (99 atoms): 185 to 927 s each on 16 vCPUs (AMD EPYC, Intel Xeon).", "levels of the glass in our DFT code, once with HSE06 and twice with dielectric-dependent PBE0, 6 runs (99 atoms): 221 to 698 s each on 16 vCPUs (AMD EPYC).", "melt and quench of the insulator on the channel with PET-MAD, 10 runs (279 atoms): 1,130 to 1,645 s each on 16 vCPUs (AMD EPYC, Intel Xeon).", "r²SCAN relaxation of the stack in our DFT code, 10 runs (375 atoms): 328 to 1,493 s each on 16 vCPUs (Intel Xeon)."]}